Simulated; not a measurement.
{"formula": "Ba2FeInO5", "space_group": "Cmc2_1", "property": "lattice thermal conductivity", "of": {"temperature_K": 300}, "method": {"name": "the phonons' Boltzmann equation with three-phonon, four-phonon and isotope scattering but none by spins, and wave-like tunnelling between branches, on forces from r²SCAN+U", "program": "The DFT code, phono3py 4.13 and FourPhonon 1.3, with our own scripts for the force constants", "known_error": "In our test of r²SCAN near 300 K on 44 crystals that are bonded in three dimensions, it lay typically 13% above single crystals' measured values and 50% above polycrystals', and one in ten was off by a factor of 2. None of those was a metal or a magnet, or held hydrogen."}, "notes": ["The crystal is taken as perfectly ordered, and any mixing of its elements on one kind of site, as in a solid solution, would usually lower the conductivity, and greatly if their masses differ widely.", "The conductivity is a mean over directions, for the perfect lattice as it is at 0 K, whether or not that survives to this temperature.", "The force constants were fitted to the forces in 40 randomly displaced supercells, with Born charges found by perturbation theory with PBEsol+U, on the crystal as relaxed in that, with a U of 3.5 eV on Fe.", "The strongest bonds set the cubic forces' share, which says little of a loosely held atom.", "The carriers' medians are weighted by the heat that each mode carries, and that of the free path needn't be the product of the other two. These medians follow whichever modes still carry the heat, so more scattering can raise them.", "The carriers' speed along a direction is only its part that way, and the figures that name no direction are of the mean.", "Branches are counted from the lowest at each wavevector.", "The phonons' mesh has 390 wavevectors, and a listed mode's share of the heat is that of all its equivalent wavevectors together. The modes nearest Γ also stand for the longer waves that the mesh misses, so their shares, and those of the lowest frequencies, depend on the mesh.", "Tunnelling between branches is in the conductivity, and is left out of the shares of the heat and of the medians.", "An element's sites are numbered in the order in which the structure lists them.", "The heat capacity and the diffusivity too are the vibrations' alone.", "Wavevectors q are in the reciprocal axes of the conventional cell. After ≡ comes the shortest equivalent one.", "The remaining notes are on the crystal's structure and ground state.", "In our tests on oxides, the gap in r²SCAN with a U missed measured ones by 0.5 eV on average, and was about as often too wide as too narrow.", "r²SCAN+U can choose the wrong magnetic order, or give one to a crystal that really has none."], "structure": {"cell": {"a": 3.465, "b": 15.149, "c": 10.933}, "sites": [["Ba", "4a", 0, 0.1122, 0], ["Ba", "4a", 0, 0.1321, 0.3658], ["Fe", "4a", 0, 0.4435, 0.2332], ["In", "4a", 0, 0.212, 0.6562], ["O", "4a", 0, 0.0532, 0.6568], ["O", "4a", 0, 0.2914, 0.0313], ["O", "4a", 0, 0.3209, 0.2872], ["O", "4a", 0, 0.349, 0.678], ["O", "4a", 0, 0.4981, 0.3827]], "relaxed_in": "r²SCAN+U (U = 2.5 eV on Fe)", "starting_structure": "a calculated one from the Alexandria database"}, "values": {"conductivity_W_per_m_K": 2.4, "conductivity_by_axis_W_per_m_K": {"a": 3.7, "b": 1.6, "c": 1.9}, "isotopically_pure_conductivity_W_per_m_K": 2.4, "conductivity_in_100_nm_grains_W_per_m_K": 1.9, "conductivity_by_axis_within_one_100_nm_grain_W_per_m_K": {"a": 3.0, "b": 1.1, "c": 1.4}, "frequency_below_which_heat_is_carried_in_100_nm_grains_cm-1": {"50%": 59, "90%": 185}, "percent_of_heat_by_the_lowest_three_branches_in_100_nm_grains": 49, "lattice_thermal_diffusivity_mm2_per_s": 1.1, "isochoric_heat_capacity_MJ_per_m3_K": 2.2, "heat_carriers": {"median_free_path_nm": 19, "median_speed_km_per_s": 2.2, "median_lifetime_ps": 9.1, "percent_of_heat_capacity_that_carries_half_the_heat": 0.77}, "heat_carriers_along_the_best_direction": {"median_speed_km_per_s": 1.7, "median_lifetime_ps": 5.4, "percent_of_heat_capacity_that_carries_half_the_heat": 1.4}, "heat_carriers_along_the_worst_direction": {"median_speed_km_per_s": 2.1, "median_lifetime_ps": 15, "percent_of_heat_capacity_that_carries_half_the_heat": 0.11}, "frequency_below_which_heat_is_carried_cm-1": {"50%": 45, "90%": 154}, "percent_of_heat_by_frequency_cm-1": {"0 to 50": 57, "50 to 100": 22, "100 to 150": 11, "150 to 200": 4, "200 to 250": 1, "250 to 300": 1, "over 300": 5}, "percent_of_heat_by_branch": {"1": 18, "2": 24, "3": 19, "4": 4, "5": 4, "6": 2, "7 to 54": 29}, "modes_that_carry_the_most_heat": [{"branch": 2, "at": "q = (0, 1/3, 0)", "equivalent_wavevectors": 2, "frequency_cm-1": 20, "speed_km_per_s": 2.7, "lifetime_ps": 65, "percent_of_heat": 3.4}, {"branch": 2, "at": "q = (1/13, 0, 0)", "equivalent_wavevectors": 2, "frequency_cm-1": 21, "speed_km_per_s": 2.8, "lifetime_ps": 56, "percent_of_heat": 3.2}, {"branch": 3, "at": "q = (1/13, 0, 0)", "equivalent_wavevectors": 2, "frequency_cm-1": 39, "speed_km_per_s": 5.1, "lifetime_ps": 15, "percent_of_heat": 2.9}, {"branch": 3, "at": "q = (0, 0, 1/5)", "equivalent_wavevectors": 2, "frequency_cm-1": 25, "speed_km_per_s": 3.9, "lifetime_ps": 33, "percent_of_heat": 2.8}, {"branch": 3, "at": "q = (1/13, 0, 1/5)", "equivalent_wavevectors": 4, "frequency_cm-1": 46, "speed_km_per_s": 4.5, "lifetime_ps": 11, "percent_of_heat": 2.6}, {"branch": 1, "at": "q = (0, 0, 1/5)", "equivalent_wavevectors": 2, "frequency_cm-1": 16, "speed_km_per_s": 2.5, "lifetime_ps": 70, "percent_of_heat": 2.4}, {"branch": 2, "at": "q = (0, 1/3, 1/5)", "equivalent_wavevectors": 4, "frequency_cm-1": 25, "speed_km_per_s": 2.6, "lifetime_ps": 30, "percent_of_heat": 2.3}, {"branch": 2, "at": "q = (1/13, 0, 1/5)", "equivalent_wavevectors": 4, "frequency_cm-1": 26, "speed_km_per_s": 2.6, "lifetime_ps": 28, "percent_of_heat": 2.2}], "heat_capacity_weighted_anharmonic_linewidth_percent_of_frequency": 3.8, "cubic_forces_at_classical_thermal_displacements_percent_of_harmonic": 19, "four_phonon_percent_of_heat_carrying_phonons_scattering": 10, "tunnelling_percent_of_conductivity": 13}, "ground_state": {"method": "r²SCAN+U", "program": "dft", "energy_above_hull_meV_per_atom": 89, "magnetic_order": "antiferromagnetic"}, "notes_on_the_results": {"notes": ["The forces are those of the antiferromagnetic state that was calculated, at 0 K. Its spins then have less symmetry than the crystal, so the fit averages the force constants over their domains, and misses the harmonic forces by 0.1%. Heat that the spins carry is left out, and so is their scattering of phonons. That scattering would lower the lattice's part, above all where the spins are disordered. In our test at 300 K, MnF₂, MnO and MnTe, and NiO and Fe₂O₃ with a U, came out at 0.7 to 1.4 times their measured conductivities, but Cr₂O₃ at 3.4 times.", "The conductivity would be 10% higher without four-phonon scattering, and 1% lower in the relaxation-time approximation.", "Our own correction for the longest sound waves, which phono3py's mesh samples poorly, gives 14% of the conductivity.", "The grains' walls are taken to scatter every phonon. The conductivity in grains includes 0.32 W/(m K) of tunnelling, which was calculated again with the walls' scattering added to the modes' widths. The values by axis within one grain include tunnelling.", "Tunnelling isn't calculated again for the mean values without four-phonon scattering and with one isotope of each element, but is held at 0.32 W/(m K).", "By the fitted force constants, the lowest optical mode at Γ is 62 cm⁻¹, moving the atoms mostly along a, with 53% of its kinetic energy on Ba (31% on Ba2 and 21% on Ba1) and 30% on In; and the lowest mode of the waves that double the cell, at the zone-boundary point q = (1, 0, 0) ≡ (0, 1, 0), is 26 cm⁻¹, with 54% of its kinetic energy on Ba (36% on Ba2 and 18% on Ba1), 28% on In and 12% on O. Under 40 cm⁻¹ the fit can be off by tens of cm⁻¹, and can hide a weak instability. A mode can be low because its atoms are heavy, so these shares needn't show which atom is held most loosely.", "A separate calculation of its harmonic spectrum, by frozen waves, found no imaginary mode at its own wavevectors.", "The remaining notes are on the crystal's structure and ground state.", "The crystal lies 89 meV per atom above another structure of this formula, one built by analogy with a form of Ba₂InGaO₅, in space group Ima2."]}, "run_times": {"this_property": ["Drawing of randomly displaced supercells: 2 s on 4 vCPUs (AMD EPYC).", "r²SCAN+U single point, 44 runs (spin-polarised): from 11 s (108 atoms, 2 k-points) to 6.0 min (180 atoms, 6 k-points) on 16 vCPUs, summing to 48 min.", "PBEsol+U single point (36 atoms, 20 k-points, spin-polarised): 83 s on 4 vCPUs (Intel Xeon).", "PBEsol+U single point (36 atoms, 72 k-points, spin-polarised): 57 s on 16 vCPUs (Intel Xeon).", "PBEsol+U relaxation (36 atoms, 20 k-points, spin-polarised, 7 steps): 51 s on 16 vCPUs (Intel Xeon).", "PBEsol+U single point with band energies, 2 runs (36 atoms, 72 k-points, spin-polarised): 2.2 min (bands at 27 k-points) and 3.1 min (bands at 70 k-points) on 16 vCPUs (Intel Xeon).", "PBEsol+U DFPT permittivity and Born charges with their ground state (36 atoms, 36 k-points, further k-points of its own for the field's response, spin-polarised): 3.2 min on 16 vCPUs (AMD EPYC).", "phono3py and FourPhonon, phonon Boltzmann transport with three-phonon scattering and randomly sampled four-phonon processes, after a fit of force constants to given forces (18 atoms, 390 three-phonon q-points): 5.0 min on 16 vCPUs (AMD EPYC).", "Together these used 17 vCPU-hours."]}}